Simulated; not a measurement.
{"formula": "Y5Ru2In", "space_group": "I4/mcm", "property": "phonon-limited electrical resistivity", "method": {"name": "An attempt at harmonic phonons and their coupling to the electrons by linear response in r²SCAN, without spin–orbit coupling, and then at the Boltzmann equation, whose result our own script scales to the converged plasma energy", "program": "dft", "known_error": "In our tests it gave 0.35 to 1.6 times the measured resistivities of 37 compounds, and typically 0.85 times."}, "notes": ["The DFT code relaxed the crystal again in r²SCAN, where its volume is the same. Linear response gave its harmonic phonons and their coupling to the electrons, on a mesh that stands for a supercell 14 Å wide. The electrons' smearing of 0.4 eV, with which the phonons were calculated, can hide a weak charge-density wave. For the sums over the Fermi surface, the phonons and their coupling were interpolated onto a much denser mesh."], "caution": "Some of these results are doubtful; see the notes after them.", "structure": {"cell": {"a": 7.704, "c": 13.772}, "sites": [["Y", "4c", 0, 0, 0], ["Y", "16l", 0.1615, 0.6615, 0.1321], ["Ru", "8h", 0.3604, 0.8604, 0], ["In", "4a", 0, 0, 0.25]], "relaxed_in": "r²SCAN", "starting_structure": "a calculated one from the Alexandria database"}, "values": {"resistivity_300K_microohm_cm": null}, "ground_state": {"method": "r²SCAN", "program": "dft", "energy_above_hull_meV_per_atom": 2, "magnetic_order": "ferromagnetic", "kind_of_order_is_decided_in_this_method": false}, "notes_on_the_results": {"notes": ["No value is given. The ground state has moments, which a run in PBEsol didn't keep, and this calculation is of the crystal without them.", "The run's numbers follow all the same. They may be far off.", "By the Boltzmann equation, phonons give a perfect crystal 99.7 μΩ cm at 300 K, as the inverse of its mean conductivity. It is 94.5 in the plane of a and b, and 112 along c.", "Carriers, in r²SCAN: a plasma energy of 2.43 eV, 0.76 states per eV per atom at the Fermi level, and a root mean square speed of 0.28 × 10⁶ m/s. The plasma energy is a root mean square over directions. It is 2.50 in the plane of a and b, and 2.28 along c. The density of states is averaged over much less than 0.1 eV, and a mean over that range differs from it.", "Scattering: λ = 0.50, and λ_tr = 0.51 with each collision counted by how much it turns the current. Half of λ_tr comes from phonons under 10.5 meV. The lifetime, by Drude's formula, is 8.32 fs.", "In μΩ cm, the resistivity is 1207 λ_tr over the square of the plasma energy in eV, times 0.98 for how fully 300 K excites the phonons, and times 0.98 for the rest: the current favours the states that scatter least, and the bands change within kT of the Fermi level. With only the temperature and the phonons' excitation changed, as in Ziman's formula, it rises by 0.346% per K at 300 K, and falls to 20.2 μΩ cm at 77 K, where that formula errs high. Half of the resistivity at 77 K comes from phonons under 9.8 meV.", "The mean free path, weighted by the current, is 2.78 nm. That is so short that a real crystal's resistivity would begin to saturate, below this value. A square wire 8 nm wide along a, the best of three directions at right angles, would have 122 μΩ cm, if its walls scatter every electron diffusely. Wires in other directions may differ: in our two tests on cubic metals, they gave up to 7% more in NiAl, and about twice as much in ReO₃.", "By Drude's formula, the resistivity is scaled from the plasma energy on the Fermi surface's mesh to the converged one. The mean free path isn't scaled, and its change with the mesh isn't given. With an eighth of the points on the mesh for the Fermi surface, the resistivity comes out 1% lower, and the wire's differs by 1%. The full mesh's density of states is within 3% of the converged one. The phonons' own mesh wasn't refined. The phonons were calculated directly at none of the wavevectors that would double the primitive cell, so an instability there could be missed.", "The remaining notes are on the crystal's structure and ground state.", "DFT often gives a metal weak moments that the real one lacks, so this one's may not be real."]}, "run_times": {"this_property": ["r²SCAN single point (16 atoms, 3×3×3 k-mesh): 11 s on 4 vCPUs (Intel Xeon).", "r²SCAN single point (16 atoms, 245 k-points): 13 s on 16 vCPUs (Intel Xeon).", "r²SCAN relaxation (16 atoms, 5×5×5 k-mesh, 2 steps): 8 s on 16 vCPUs (Intel Xeon).", "r²SCAN DFPT electron–phonon coupling with its ground state, Boltzmann resistivity and Eliashberg equations (16 atoms, 72 k-points, 9-point q-mesh, 1,944-point fine k- and q-mesh): 53 min on 60 vCPUs (Intel Xeon).", "Together these used 53 vCPU-hours."]}}